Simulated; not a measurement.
{"formula": "Cs2Cu2MnCl6", "space_group": "C2/m", "property": "magnetic ground state among collinear orders", "method": {"name": "r²SCAN+U+rVV10 (U = 1.7 eV on Mn)", "program": "dft", "known_error": "On oxides and halides with a U in our tests, it told rightly whether a magnet has a net moment or is an antiferromagnet in 158 of 184, missed measured ordered moments by 0.3 μB on average, and gave an order to 10 of 11 that really have none. Its competing phases and elements may have used any of our builds. Put on one zero, their energies agreed within 0.13 meV per atom in nine of ten, but about one magnetic run in fifty ended in another state."}, "notes": ["The moments are spins alone, and a site's is that within a sphere whose radius is about 0.4 of its atom's shortest bond.", "r²SCAN binds monovalent Cu in halides too weakly against divalent Cu and the metal, by 0.3 to 0.5 eV for each Cu atom in our tests against measurement. So it makes the real CuCl, CuBr and CuI unstable, and halides with less Cu too stable.", "In our tests on five chlorides and bromides, the gap in r²SCAN with a U was up to 1.5 eV too narrow."], "caution": "Some of these results are doubtful; see the notes after them.", "values": {"magnetic_order": "antiferromagnetic", "kind_of_order_is_decided_in_this_method": true, "net_moment_μB_per_formula_unit": 0.0, "site_moments_μB": {"Mn": [4.47, -4.47]}, "list_of_orders": [{"order": "the ground state's order (spins opposed in 2/3 of the Mn–Mn pairs at 7.30 Å and 2/3 at 7.49 Å)", "energy_meV_per_magnetic_atom": -4.6}, {"order": "spins opposed in 2/3 of the Mn–Mn pairs at 7.30 Å and 1/3 at 7.49 Å", "energy_meV_per_magnetic_atom": -3.6}, {"order": "spins opposed in none of the Mn–Mn pairs at 7.30 Å and all at 7.49 Å", "energy_meV_per_magnetic_atom": -3.3}, {"order": "parallel spins", "energy_meV_per_magnetic_atom": 0}]}, "structure": {"cell": {"a": 12.643, "b": 7.307, "c": 7.529, "beta": 124.71}, "sites": [["Cs", "4i", 0.2417, 0, 0.7245], ["Cu", "4i", 0.4295, 0, 0.2898], ["Mn", "2a", 0, 0, 0], ["Cl", "4i", 0.2427, 0, 0.255], ["Cl", "8j", 0.002, 0.2377, 0.2469]], "relaxed_in": "r²SCAN+U+rVV10 (U = 1.7 eV on Mn)", "starting_structure": "a calculated one from the Alexandria database"}, "ground_state": {"method": "r²SCAN+U+rVV10", "program": "dft", "energy_above_hull_meV_per_atom": 35}, "notes_on_the_results": {"notes": ["By their coarse meshes of k-points, the list's energies can be several meV off.", "Spins are opposed in 2/3 of the Mn–Mn pairs at 7.30 Å and in all at 7.47 Å. The spins form alternating (100) layers, 5.2 Å apart. With its spins parallel, the net moment is 5.00 μB per formula unit, which counts the spin outside the spheres too.", "This is the lowest state found from four collinear starts. The list's distances and energies, per Mn, are from rougher runs with fewer k-points, on the structure relaxed from parallel spins. With the two compared states relaxed and with the full k-points, this state lies 4.7 meV per Mn below parallel spins."]}}